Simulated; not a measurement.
{"formula": "SrSn3Te4", "space_group": "P4/mmm", "property": "Seebeck coefficient against doping and temperature", "of": {"carriers": "holes"}, "method": {"name": "Boltzmann equation at a constant relaxation time, on HSE06's bands with spin–orbit coupling, as our own script fitted them to its levels and r²SCAN's", "program": "The DFT code and BoltzTraP2 26.3.1", "known_error": "In our tests on five undoped semimetals at 300 K, it had the wrong sign in two, and missed the measured coefficients by 8 to 79 μV/K, while it gave another, Fe₂VAl, a false gap of about 1 eV. In later tests with the DFT code on ScAs and WSi₂, whose bands overlap by over 1 eV, it had the right signs, and missed their small coefficients by up to 7 μV/K. In our tests on 16 doped crystals with gaps under 1 eV in r²SCAN, it missed 66 measured coefficients by 20 μV/K in the median, and nine in ten by under 70. Our checks add no k-points between the lines that a note describes, so a value can occasionally be off by several times what they show, above all where many bands cross near an edge, as in a supercell."}, "notes": ["The undoped values hang on the gap, and the coefficient above all on the assumption that electrons and holes have the same relaxation time. At 300 K they hold only for a perfect crystal, since a real one's defects can outnumber so few carriers.", "Each mass is that of one parabolic band with as many holes and the same conductivity or Seebeck coefficient. Those are of the holes alone, and count the undoped crystal's own among them.", "The values without an axis are for grains of all orientations side by side.", "While one sign of carrier conducts, the coefficient depends on how the relaxation time changes with energy, and not on its length. The second set of values has scattering in proportion to the density of states, which in doped crystals missed measurements by more, nearly always falling short, and sometimes had the wrong sign.", "The highest power factor is sought among the dopings of 10¹⁷ to 10²¹ per cm³ that give the coefficient the carriers' own sign, and leave the Fermi level within 0.5 eV of the gap.", "Doping only moves the Fermi level in the static crystal's bands, which is crude at 10²¹ per cm³. Phonon drag and polarons are left out, and whether the crystal can be so doped or so heated isn't calculated.", "The remaining notes are on the crystal's structure and ground state.", "The ground state's two gaps alone don't show whether spin–orbit coupling has inverted the bands.", "With spin–orbit coupling a gap in r²SCAN+rVV10 is usually too narrow, unless the bands are inverted, so it needn't be nearer the real one than the gap without."], "caution": "The crystal's structure or ground state is in some doubt; see the notes after the results.", "values": {"net_doping_per_cm3": [1e+18, 1e+19, 1e+20, 1e+21], "seebeck_coefficient_microvolt_per_K": {"300 K": [249, 172, 73, 34], "600 K": [384, 280, 131, 56], "900 K": [143, 307, 183, 78]}, "seebeck_coefficient_with_scattering_by_density_of_states_microvolt_per_K": {"300 K": [134, 2, 28, -25], "600 K": [217, 100, 26, -24], "900 K": [55, 140, 50, -15]}, "seebeck_coefficient_by_axis_microvolt_per_K": {"a": {"300 K": [263, 188, 76, 32], "600 K": [410, 292, 134, 54], "900 K": [194, 322, 185, 75]}, "c": {"300 K": [206, 93, 29, 60], "600 K": [240, 192, 86, 84], "900 K": [-119, 171, 155, 109]}}, "conductivity_over_relaxation_time_1e18_per_ohm_m_s": {"300 K": [0.41, 3.0, 21, 91], "600 K": [0.3, 2.4, 18, 87], "900 K": [0.94, 2.0, 15, 82]}, "conductivity_over_relaxation_time_by_axis_1e18_per_ohm_m_s": {"a": {"300 K": [0.46, 3.8, 30, 130], "600 K": [0.38, 3.1, 26, 120], "900 K": [1.2, 2.8, 22, 110]}, "c": {"300 K": [0.3, 1.6, 4.1, 22], "600 K": [0.14, 0.86, 3.5, 20], "900 K": [0.46, 0.62, 3.1, 18]}}, "undoped_seebeck_coefficient_microvolt_per_K": {"300 K": 133, "600 K": 111, "900 K": 84}, "undoped_seebeck_coefficient_with_scattering_by_density_of_states_microvolt_per_K": {"300 K": 210, "600 K": 50, "900 K": 26}, "undoped_seebeck_coefficient_by_axis_microvolt_per_K": {"a": {"300 K": 170, "600 K": 172, "900 K": 139}, "c": {"300 K": 40, "600 K": -112, "900 K": -168}}, "undoped_conductivity_over_relaxation_time_1e18_per_ohm_m_s": {"300 K": 0.0024, "600 K": 0.15, "900 K": 0.9}, "undoped_conductivity_over_relaxation_time_by_axis_1e18_per_ohm_m_s": {"a": {"300 K": 0.0025, "600 K": 0.17, "900 K": 1.1}, "c": {"300 K": 0.002, "600 K": 0.096, "900 K": 0.49}}, "undoped_carriers_of_each_sign_per_cm3": {"300 K": 3200000000000000.0, "600 K": 3.2e+17, "900 K": 2.8e+18}, "fermi_level_below_the_valence_band_top_eV": {"300 K": [0.01, 0.1, 0.22, 0.5], "600 K": [-0.09, 0.03, 0.19, 0.48], "900 K": [-0.14, -0.05, 0.15, 0.45]}, "conductivity_mass_in_electron_masses": {"300 K": [0.069, 0.092, 0.13, 0.31], "600 K": [0.11, 0.12, 0.15, 0.32], "900 K": [0.15, 0.15, 0.18, 0.34]}, "seebeck_mass_in_electron_masses": {"300 K": [0.15, 0.35, 0.54, 1.1], "600 K": [0.37, 0.44, 0.55, 0.94], "900 K": [0.51, 0.53, 0.6, 0.9]}, "highest_power_factor_over_relaxation_time_1e10_W_per_m_K2_s": {"300 K": 15, "600 K": 32, "900 K": 54}, "doping_at_that_power_factor_per_cm3": {"300 K": 4e+19, "600 K": 7e+19, "900 K": 2e+20}, "seebeck_coefficient_at_that_power_factor_microvolt_per_K": {"300 K": 121, "600 K": 151, "900 K": 147}, "gap_of_these_bands_eV": 0.29}, "structure": {"cell": {"a": 4.54, "c": 12.906}, "sites": [["Sr", "1a", 0, 0, 0], ["Sn", "1b", 0, 0, 0.5], ["Sn", "2h", 0.5, 0.5, 0.2534], ["Te", "1c", 0.5, 0.5, 0], ["Te", "1d", 0.5, 0.5, 0.5], ["Te", "2g", 0, 0, 0.2566]], "relaxed_in": "r²SCAN+rVV10", "starting_structure": "a calculated one, made by putting other elements into a structure from the Materials Project or the Crystallography Open Database and relaxing it with the learned potential PET-OMat"}, "ground_state": {"method": "r²SCAN+rVV10", "program": "dft", "energy_above_hull_meV_per_atom": 28, "magnetic_order": "none"}, "notes_on_the_results": {"notes": ["The bands are r²SCAN's, corrected by a fit to HSE06's own levels at 48 k-points. Near the edges the fit misses a point that is left out of it by about 5 meV, on average.", "The bands have a gap of 0.29 eV, against a gap of 0.13 eV in r²SCAN with spin–orbit coupling.", "The sums count the calculated bands' states within 1.2 eV of the band edges, with BoltzTraP2's limit on the Fermi function's argument (fd._FD_XMAX) set to 60. For the second set, our script finds the mean squared velocity at each energy in bins of 0.005 meV, on up to eight randomly shifted k-meshes.", "BoltzTraP2 interpolated the bands from 606 k-points that symmetry leaves distinct, and misses further points near the edges by about 2 meV. The crystal's lattice planes lie up to 12.9 Å apart, so each k-point near a band edge was put on a line of 16 across the zone, at right angles to those planes. As a check, the sums were repeated with lines of half as many, and with a Fourier series that is smoother from one line to the next, and on a coarser mesh of the interpolated bands, each time with other random shifts. That changes the given tables of Seebeck coefficients and conductivities by 3% or less, with a coefficient's size taken as at least 86 μV/K and at most 500.", "The undoped crystal's own electrons and holes change the coefficient by 10 μV/K or more up to 10¹⁸ per cm³ at 600 K and up to 10¹⁹ at 900 K, and the second set's often at heavier doping and lower temperature too. Those values hang on the gap, and on giving electrons and holes the same relaxation time.", "The remaining notes are on the crystal's structure and ground state.", "In r²SCAN+rVV10, a gap as narrow as this crystal's is often half the real one, or less."]}, "run_times": {"this_property": ["r²SCAN single point, 2 runs (8 atoms): 7 s (32 k-points) and 14 s (128 k-points) on 4 vCPUs (AMD EPYC).", "r²SCAN single point with band energies, 3 runs (8 atoms, 100 k-points): from 10 s (bands at 13 k-points) to 27 s (bands at 69 k-points) on 4 vCPUs (AMD EPYC), summing to 54 s.", "r²SCAN+SOC single point with band energies, 5 runs (8 atoms, 100 k-points): from 6 s (bands at 6 k-points) to 30 s (bands at 81 k-points) on 16 vCPUs (AMD EPYC), summing to 89 s.", "Gaussian-process model of a hybrid's correction to the bands, 4 runs: 2 s each on 4 vCPUs, summing to 8 s.", "HSE06+SOC single point with band energies, 3 runs (8 atoms, 16 k-points, light settings): from 56 s to 91 s (both of those: bands at 12 k-points) on 16 vCPUs, summing to 3.6 min.", "r²SCAN+SOC single point with band energies, 4 runs (8 atoms, 100 k-points): from 29 s (bands at 98 k-points) to 40 s (bands at 97 k-points) on 16 vCPUs (Intel Xeon), summing to 2.4 min.", "BoltzTraP2, band interpolation and Boltzmann transport, 4 runs (8 atoms, 10 bands): from 26 s to 45 s (both of those: 606 irreducible k-points) on 4 vCPUs (AMD EPYC), summing to 2.2 min.", "Together these used 2.2 vCPU-hours."]}}